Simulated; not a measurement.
{"material": "amorphous Si₇₂Y₁₈Al₁₀ oxide", "nominal_atomic_percent": {"Al": 3.5, "O": 65.03, "Si": 25.17, "Y": 6.29}, "how_its_cells_were_made": "The learned potential PET-MAD-S 1.6 cooled 6 melts of about 101 atoms (starting temperature 4000 to 4300 K) at 88 to 95 K/ps, with its pressure corrected to DFT's, to 45% of their starting temperature, and then to 300 K in a few ps. VASP, in r²SCAN+rVV10 without spin, then relaxed each glass's atoms and volume at 0 K. Springs kept the hot anions from pairing. So fast a quench leaves more disorder than a real glass has, and the composition may really crystallise or unmix.", "cell": "Number 2 of 6. One cell's values scatter about the glass's.", "atoms_in_the_cell": {"Al": 3, "O": 65, "Si": 25, "Y": 7}, "structure": {"method": "A learned potential's quench, last relaxed in r²SCAN+rVV10 by our DFT code.", "cubic_cell_side_angstrom": 11.179, "positions_angstrom": {"Al": [[6.53, 1.07, 9.82], [8.13, 0.8, 2.86], [8.47, 0.89, 5.99]], "O": [[9.77, 1.37, 7.05], [1.73, 9.29, 2.94], [5.03, 10.08, 1.5], [3.46, 4.84, 4.56], [0.02, 8.49, 0.21], [6.41, 0.53, 2.84], [6.44, 2.79, 9.65], [11.09, 3.5, 4.73], [2.28, 2.8, 1.97], [8.54, 10.19, 2.96], [6.83, 4.13, 7.44], [8.55, 3.71, 5.69], [1.67, 4.57, 8.9], [7.86, 0.36, 8.98], [5.74, 5.41, 9.3], [6.95, 1.74, 6.15], [8.94, 9.47, 10.53], [8.33, 10.3, 5.63], [9.35, 9.61, 8.0], [11.06, 7.98, 6.79], [1.6, 9.33, 9.28], [9.03, 4.32, 3.23], [4.52, 1.56, 1.16], [8.92, 6.94, 0.24], [8.83, 7.3, 6.77], [4.68, 6.49, 0.48], [3.97, 4.61, 7.58], [8.56, 2.08, 1.8], [6.77, 0.55, 0.26], [5.06, 0.07, 9.34], [2.5, 7.72, 11.18], [6.16, 7.17, 2.58], [5.26, 6.89, 6.99], [0.92, 4.07, 0.05], [1.19, 5.17, 2.46], [4.74, 8.76, 10.12], [2.04, 10.28, 0.45], [1.91, 3.33, 6.59], [1.86, 1.06, 5.17], [1.06, 1.0, 7.72], [9.39, 4.38, 0.65], [9.13, 8.16, 4.48], [5.1, 4.72, 2.5], [4.27, 2.48, 3.67], [3.61, 6.78, 9.05], [3.48, 1.12, 7.16], [6.0, 3.96, 4.93], [1.9, 6.01, 6.73], [0.39, 0.26, 2.16], [6.96, 5.31, 0.82], [10.88, 10.09, 4.54], [10.15, 7.44, 9.24], [9.1, 1.19, 4.32], [5.48, 9.47, 4.94], [10.94, 2.82, 9.09], [2.13, 9.29, 5.55], [6.51, 9.26, 8.17], [8.16, 4.93, 9.66], [2.94, 0.37, 2.78], [2.19, 2.13, 9.96], [3.89, 9.63, 7.7], [10.18, 5.72, 5.21], [10.96, 2.94, 2.1], [0.43, 7.55, 4.48], [10.42, 0.27, 9.44]], "Si": [[9.78, 8.09, 10.71], [1.02, 9.06, 4.38], [1.48, 8.93, 10.85], [8.34, 5.42, 0.02], [3.51, 1.87, 2.38], [1.09, 3.85, 1.62], [4.75, 5.91, 8.14], [10.73, 1.41, 8.31], [1.75, 10.66, 2.03], [7.0, 3.35, 6.04], [1.15, 3.34, 9.82], [9.05, 10.55, 9.3], [9.67, 4.25, 4.71], [9.39, 3.42, 1.92], [9.24, 9.8, 4.38], [5.72, 5.95, 1.64], [10.16, 7.31, 5.47], [2.08, 1.72, 6.62], [5.65, 0.39, 1.37], [2.37, 4.64, 7.46], [9.79, 8.09, 7.83], [5.14, 9.68, 8.82], [4.7, 4.07, 3.95], [3.96, 7.4, 10.57], [6.82, 4.21, 9.05]], "Y": [[3.85, 10.75, 5.55], [1.41, 5.29, 4.55], [0.09, 1.42, 3.9], [6.74, 8.31, 6.34], [2.21, 8.08, 7.5], [6.3, 9.23, 2.92], [2.78, 0.29, 9.24]]}}, "density": {"method": "The volume that VASP's r²SCAN+rVV10 gave after the learned potential's quench.", "known_error": "It was 4% from the measured density (root mean square) in 45 oxide glasses and dense films.", "g_per_cm3": 2.91}, "thermal_conductivity": {"method": "Calculated by the harmonic theory of Allen and Feldman, in r²SCAN+rVV10 without spin, by our plane-wave PAW DFT code. That relaxed the cell's atoms again at its volume, to 0.003 eV/Å, and found its force constants by perturbation theory, at 500 eV and Γ. They were interpolated to 4×4×4 wavevectors, with the long-ranged forces of the Born charges. A mode's diffusivity sums its couplings to the others by the heat flux, and we gave that sum's delta function a Gaussian's standard deviation of 1.4 meV, which is four spacings of the lower half of the modes. The modes have Bose–Einstein statistics, and the structure is frozen at every temperature. Anharmonicity, the long free paths of sound waves, any electrons' heat and a film's interfaces are left out.", "known_error": "It usually reads low, and it failed its check on films. For about 55 bulk oxide glasses at room temperature, it gave a median 0.8 of the measured value, and 0.65 to 1.1 for eight in ten. About a quarter of those were measured as diffusivities, which we multiplied by our own heat capacities. For 19 oxide and nitride films the median was 0.8 too, but that range was 0.5 to 1.6, and it predicted the changes between one laboratory's films no better than assuming none. In–Zn and In–Ga–Zn oxides read 0.45 to 0.75, and no oxide of Hf or Zr could be checked. Other temperatures are nearly unchecked, and the cold values can be much lower still, as Si₃N₄'s was at 100 K.", "at_300_k_w_per_m_k": 0.791, "along_x_y_and_z_at_300_k_w_per_m_k": [0.755, 0.825, 0.793], "by_temperature_w_per_m_k": {"100 K": 0.407, "150 K": 0.555, "200 K": 0.658, "250 K": 0.734, "300 K": 0.791, "400 K": 0.869, "500 K": 0.918, "600 K": 0.95}}, "dielectric_response": {"method": "Perturbation theory in r²SCAN+rVV10 by our DFT code, on a shifted 2×2×2 mesh, with the ions' part from the harmonic modes at Γ. One soft mode can dominate that part in a cell.", "known_error": "These weren't themselves checked against measurements. In 356 oxide cells both constants were a median 2% above those of a method in VASP, whose static constant erred by about 25% against measured oxides. That one was 1.6 to 1.8 times too high for five of nine films with much La or Zr, and only 0.4 to 0.6 of the four highest measured constants, those of Nb₂O₅, SrTa₂O₆, LaLuO₃ and a bismuth borate.", "electronic_dielectric_constant": 2.51, "static_dielectric_constant": 6.05, "mean_born_charges_e": {"Al": 2.72, "O": -1.74, "Si": 3.22, "Y": 3.46}}, "run_times": ["r²SCAN+rVV10 relaxation, perturbation theory with a field and Allen–Feldman sums in our DFT code (100 atoms): 496 s on 16 vCPUs (AMD EPYC)."]}